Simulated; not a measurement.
{"formula": "Na2S", "space_group": "Fm-3m", "property": "large polarons", "method": {"name": "r²SCAN, by Fröhlich's model and Feynman's solution of it, from the band masses, the Born charges and the vibrations at Γ", "program": "dft", "known_error": "In our tests on six simple semiconductors and halides, the electrons' coupling lay within 20% of the value that follows from measurements in five (listed by Devreese, arXiv:cond-mat/0004497) and was half of it in CuCl (whose measured phonon we took from memory), and holes, edges of d or f bands and compounds of Pb, Bi or Po weren't tested."}, "notes": ["Masses are in electron masses, at the polar phonons' energy from each band edge, and α is the Fröhlich coupling. The model leaves out short-range forces, which can trap a carrier whatever its α.", "The remaining notes are on the crystal's structure and ground state.", "The gap in r²SCAN is typically 20 to 30% too narrow, by our tests."], "caution": "Some of these results are doubtful; see the notes after them.", "values": {"electron_frohlich_coupling": 1.62, "electron_polaron_binding_meV": 61, "electron_polaron_mass_m_e": 0.42, "hole_frohlich_coupling": 5.35, "hole_polaron_binding_meV": 213, "hole_polaron_mass_m_e": null, "mean_longitudinal_polar_phonon_meV": 37}, "structure": {"cell": {"a": 6.509}, "sites": [["Na", "8c", 0.25, 0.25, 0.25], ["S", "4a", 0, 0, 0]], "relaxed_in": "r²SCAN", "starting_structure": "a measured one from the Crystallography Open Database"}, "ground_state": {"method": "r²SCAN", "program": "dft", "energy_above_hull_meV_per_atom": 0, "magnetic_order": "none"}, "notes_on_the_results": {"notes": ["ε∞ is 3.20 and ε₀ is 6.17, and 1/ε∞ − 1/ε₀, as a mean over directions, is 0.150. The longitudinal polar modes that screen most lie at about 37 meV.", "Electrons, at Γ: the conductivity mass is 0.31, and α uses ⟨√m⟩² = 0.31. Summed over the polar modes, α is 1.62, and with a mean phonon of 37 meV the length √(ħ/2mω) is 18.2 Å. The polaron is bound by 60.7 meV, and its mass is 0.42.", "Holes, at Γ: the conductivity mass is 3.4, and α uses ⟨√m⟩² = 3.4, over 3 bands. Summed over the polar modes, α is 5.35, and with a mean phonon of 37 meV the length √(ħ/2mω) is 5.5 Å. The polaron is bound by 213 meV, and its mass is 27. With the band's anisotropy, the coupling is taken to add to the polaron's mass as α = 6.21 would in a round band. The bands' mixing, which is left out, would make the polaron heavier. By direction and band, the masses run from about 0.41 to 18 or more, so one mass stands for them only roughly. The polaron's mass counts as no value, since at so strong a coupling it rises steeply with any error in α, and the carrier may trap itself.", "The remaining notes are on the crystal's structure and ground state.", "Learned potentials relaxed some other structures of this formula and put them higher, and DFT didn't calculate them, so one may still be lower."]}, "run_times": {"this_property": ["r²SCAN DFPT Γ-point phonons, permittivity and Born charges with their ground state (3 atoms, 5×5×5 k-mesh, further k-points of its own for the field's response): 16 s on 4 vCPUs (Intel Xeon).", "r²SCAN single point with band energies (3 atoms, 5×5×5 k-mesh, bands at 49 k-points): 6 s on 4 vCPUs (Intel Xeon).", "Together these used 88 vCPU-seconds."]}}